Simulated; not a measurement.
{"formula": "Sr3Ir4Zn2", "space_group": "C2/m", "property": "orbital make-up of the electronic states", "method": {"name": "r²SCAN, with Löwdin's projections of the states", "program": "our DFT code", "known_error": "In our tests on 61 crystals, our DFT code and VASP agreed within 0.05 eV on a centre and 1 point on a share nine times in ten, but another choice of orbitals often changes a share by 10 to 60% of itself, and typically moves a centre by 0.1 eV, or by 0.3 for an early metal's d and 0.7 for a metal's p."}, "notes": ["Our DFT code projects the states on free atoms' orbitals, made orthogonal by Löwdin's method, and our own script averages over energy, so counts and shares are approximate.", "A shell's centre is the mean energy of the middle 80% of its filled states, over all its element's atoms, and its marks are the means around their 10% and 90% points. Its count includes its share of the bonds, so a formally empty shell has one too.", "In our tests against measurement (in arXiv:1505.05245 and arXiv:2007.11150), r²SCAN put the d states of Zn and Cd 1.6 to 3.2 eV too high.", "Energies are from the Fermi level, and states are counted down to −12 eV, or −17 for Zn 3d. A shell may have gaps between its marks, so its centre is a mean and needn't be a level. Weight in a distant band can pull a mark far out, and the centre too.", "Densities of states are of both spins, and are converged to about 5%, except beside narrow peaks and in dips. Those at the Fermi level are averaged over about 0.1 eV, so beside a steep edge they take in its tail.", "The rest of the states lies in shells that aren't named, such as most elements' outer s, or in no orbital, as between the atoms. Most metals' empty p shells aren't projected on, so their neighbours' counts and shares take in part of that weight.", "The empty d shell of Sr is projected on for the shares, and not for the counts.", "The d shell of Sr is wide enough to take in part of the neighbours' states, so its weight at the Fermi level can be too high.", "These states are calculated without spin–orbit coupling, which would split Ir 5d.", "The remaining notes are on the crystal's structure and ground state.", "The magnetic orders were compared without spin–orbit coupling, which is strong on Ir, and can change which is lowest."], "caution": "The crystal's structure or ground state is in some doubt; see the notes after the results.", "structure": {"cell": {"a": 11.124, "b": 4.401, "c": 8.524, "beta": 103.59}, "sites": [["Sr", "2a", 0, 0, 0], ["Sr", "4i", 0.3726, 0, 0.6247], ["Ir", "4i", 0.0813, 0, 0.6289], ["Ir", "4i", 0.2399, 0, 0.9222], ["Zn", "4i", 0.3327, 0, 0.2313]], "relaxed_in": "r²SCAN", "starting_structure": "a calculated one from the Open Quantum Materials Database"}, "values": {"filled_shells": {"Ir 5d": {"electrons_per_atom": 8.3, "centre_eV": -2.75, "lower_mark_eV": -4.8, "upper_mark_eV": -1.1}, "Zn 3d": {"electrons_per_atom": 10.0, "centre_eV": -7.43, "lower_mark_eV": -7.7, "upper_mark_eV": -6.9}}, "states_at_the_fermi_level_per_eV_per_atom": 0.65, "mean_states_per_eV_per_atom_in_ranges_from_the_fermi_level": {"−1.5 to 0 eV": 0.51, "−0.3 to 0 eV": 0.41, "0 to 0.3 eV": 0.62, "0 to 1.5 eV": 0.61}, "shares_at_the_fermi_level_percent": {"Ir 5d": 70, "Sr 4d": 12, "Zn 3d": 1, "the rest": 17}, "states_at_the_fermi_level_per_eV_per_atom_of_its_element": {"Sr 4d": 0.24, "Ir 5d": 1.03, "Zn 3d": 0.017}}, "ground_state": {"method": "r²SCAN", "program": "our DFT code", "energy_above_hull_meV_per_atom": 1, "magnetic_order": "ferromagnetic", "kind_of_order_is_decided_in_this_method": false}, "notes_on_the_results": {"notes": ["Within 1.5 eV of the Fermi level the density of states, per eV and atom and averaged over about 0.1 eV, is highest (0.87) at the lower end of that range. Within 1.5 eV of the Fermi level it is lowest (0.30) at −0.90 eV.", "The remaining notes are on the crystal's structure and ground state.", "The magnetic order is undecided, since the lowest states are too close to rank with confidence. DFT often gives a metal weak moments that the real one lacks, so this one's may not be real."]}, "run_times": {"this_property": ["Our DFT code, r²SCAN single point with density of states, 2 runs (9 atoms, 405 k-points, 2,048-point k-mesh for the density of states, spin-polarised): 92 s to 2.0 min each on 16 vCPUs (AMD EPYC).", "Of these, the runs added for the analysis of the shells (methods run: r²SCAN) used 25 vCPU-minutes.", "Of these, the runs added for the analysis of the Fermi level (methods run: r²SCAN) used 32 vCPU-minutes.", "A calculation may also rest on runs that weren't added for it."]}}